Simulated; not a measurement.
{"formula": "YWN3", "space_group": "C2/c", "property": "point defect", "of": {"defect": "N vacancy", "site": ["N", "8f", 0.133, 0.2417, 0.154]}, "method": {"name": "DD-RSH-CAM supercell at one k-point, with the atoms held where r²SCAN left them after a search in PBEsol, and corrected for its size", "program": "VASP 6.6.1, with our DFT code for the band gap and the permittivities, and pydefect 0.10.1 for the correction", "known_error": "Seven anion vacancies' levels were 0.2 eV from measured ones on average."}, "notes": ["The remaining notes are on the crystal's structure and ground state.", "The gap in r²SCAN is typically 20 to 30% too narrow, by our tests."], "caution": "Some of these results are doubtful; see the notes after them.", "structure": {"cell": {"a": 10.997, "b": 9.484, "c": 6.237, "beta": 111.24}, "sites": [["Y", "4e", 0, 0.0893, 0.25], ["Y", "4e", 0, 0.7059, 0.25], ["W", "8f", 0.2091, 0.4093, 0.2321], ["N", "8f", 0.1112, 0.1097, 0.6535], ["N", "8f", 0.133, 0.2417, 0.154], ["N", "8f", 0.143, 0.5011, 0.4436]], "relaxed_in": "r²SCAN", "starting_structure": "a calculated one from the Materials Project"}, "values": {"host_band_gap_eV": 3.75, "stable_charges": [2, 1, 0], "further_charges_may_be_stable": true, "transition_levels": [{"charges": "+2/+1", "above_valence_band_eV": 1.11, "below_conduction_band_eV": 2.64}, {"charges": "+1/0", "above_valence_band_eV": 2.77, "below_conduction_band_eV": 0.98}]}, "ground_state": {"method": "r²SCAN", "program": "our DFT code", "energy_above_hull_meV_per_atom": 14, "magnetic_order": "none"}, "notes_on_the_results": {"notes": ["Charges from +3 to −1 were calculated, in a supercell of 60 atoms whose images lie 9.5 Å apart. There, at one mean-value k-point, away from Γ, VASP relaxed ten defect structures with PBEsol, and then, with r²SCAN, the best at each charge that the defect held. A relaxation stops, often at its first step in the second functional, once it is predicted to gain under 4 meV more in the first or 8 meV in the second, and that gain is counted. One that runs out of steps may have up to 50 meV left. The size correction (after Kumagai and Oba) uses a static permittivity of 13.3 to 17.0 by axis. Of three sites it is on the one that is lowest at a charge of +3, by 0.25 and 1.09 eV in PBEsol. Its other charges were started only there, and on another site its levels may differ.", "VASP then ran DD-RSH-CAM on four of the defect's structures and on the perfect cell, with the atoms held. Those are the states that were stable in r²SCAN or might become so, and the hybrid hasn't tested any other charge. The valence-band top is the perfect cell's highest level, moved by r²SCAN's step from its k-point to the true top, and the gap of 3.7 eV is DD-RSH-CAM's by our DFT code. These values leave out spin–orbit coupling, which narrows the ground state's gap by 0.02 eV. DD-RSH-CAM's share of exact exchange falls from 100% at short range to 16% at long range, which is the inverse of the crystal's electronic permittivity, and is half way between at 0.4 Å. Where a band edge is made of d levels whose shell isn't full, DD-RSH-CAM's gap can be far too wide: by 1 to 3 eV in the monoxides from MnO to NiO (Liu et al., 2020, J. Phys.: Condens. Matter 32, 015502). In our tests it is 0.7 eV too wide in TiO₂, whose shell is empty, and in LiCoO₂, whose cobalt has no moment, it is 6.5 eV where HSE06 gives 4.2.", "As the Fermi level rises through the gap, the defect's charge seems to go from +2 to +1, then 0. (+2/+1) lies 1.11 eV above the valence-band top and 2.64 eV below the conduction-band bottom. (+1/0) lies 2.77 eV above the valence-band top and 0.98 eV below the conduction-band bottom. No negative state was found to be stable in the gap.", "Counting from the valence-band top, the study from r²SCAN's energies, in HSE06's gap of 3.4 eV, has (+2/+1) at 1.00 eV; (+1/0) at 2.57 eV. That puts (+2/+1) 2.37 eV and (+1/0) 0.81 eV below HSE06's conduction-band bottom.", "At a charge of +2, with one unpaired electron and 73% of the atoms' spin on one W, its nearest W (at first 1.78 Å away) moves about 0.05 Å inwards. At a charge of +1, its nearest W (at first 1.78 Å away) moves about 0.05 Å outwards. At a charge of 0, with one unpaired electron and 53% of the atoms' spin on one W, its nearest W (at first 1.78 Å away) moves by under 0.05 Å on average.", "At a charge of +2, DD-RSH-CAM leaves a force of 1.1 eV/Å, net of any in the perfect cell, on an atom, so that state might gain up to some tenths of an eV by relaxing.", "The study in r²SCAN has these doubts, which the hybrid hasn't tested. A separate search, for the crystal's doping limits, found this defect lower, with a formation energy at the valence-band top of 5.34 eV at a charge of −1, 8.49 eV at −2 and 11.94 eV at −3, though perhaps on another site. So a stable charge or a level may be missing or wrong here.", "The remaining notes are on the crystal's structure and ground state.", "The crystal lies 14 meV per atom above another structure of this formula, one from our own calculations in space group Pnma."]}, "run_times": {"this_property": ["Our DFT code, r²SCAN DFPT permittivity and Born charges with their ground state (20 atoms, 48 k-points, further k-points of its own for the field's response): 53 s on 4 vCPUs (Intel Xeon 6975P-C).", "Our DFT code, RPA@r²SCAN dielectric matrix at one q-point with its ground state (20 atoms, 2 k-points, 1,265 empty bands, 150 eV screening cutoff): 34 s on 16 vCPUs (AMD EPYC).", "Our DFT code, DD-RSH-CAM single point (20 atoms, 36 k-points): 1.9 min on 16 vCPUs (AMD EPYC).", "Our DFT code, DD-RSH-CAM's screened stand-in single point with band energies (20 atoms, 36 k-points, bands at 7 k-points): 2.9 min on 16 vCPUs (AMD EPYC).", "Our DFT code, r²SCAN single point (20 atoms, 36 k-points): 11 s on 4 vCPUs (Intel Xeon 6975P-C).", "Our DFT code, HSE06 single point with band energies (20 atoms, 36 k-points, bands at 7 k-points): 3.3 min on 16 vCPUs (AMD EPYC).", "Our DFT code, r²SCAN single point with band energies (20 atoms, 75 k-points, bands at 4 k-points): 19 s on 4 vCPUs (Intel Xeon Platinum 8488C).", "Our DFT code, r²SCAN DFPT Γ-point phonons, permittivity and Born charges with their ground state (20 atoms, 48 k-points, further k-points of its own for the field's response): 5 s on one H100 GPU.", "pydefect, finite-size charge corrections, 14 runs: 2 to 3 s each on 4 vCPUs, summing to 30 s.", "Its runs, timed or not, include those on the perfect crystal, and the semilocal search for the defect's structures."]}}